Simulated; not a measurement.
{"formula": "RbLiReCl6", "space_group": "P-31c", "property": "magnetic ground state among collinear orders", "method": {"name": "r²SCAN+rVV10", "program": "dft", "known_error": "On insulators without a U in our tests, it told rightly whether a magnet has a net moment or is an antiferromagnet in 124 of 135, missed measured ordered moments by 0.4 μB on average, and gave an order to 9 of 22 that really have none. Its competing phases and elements may have used any of our builds. Put on one zero, their energies agreed within 0.13 meV per atom in nine of ten, but about one magnetic run in fifty ended in another state."}, "notes": ["The moments are spins alone, and a site's is that within a sphere whose radius is about 0.4 of its atom's shortest bond. That holds only a third to three quarters of a 4d or 5d ion's spin.", "The values with spin–orbit coupling rest on a further run, with no atom moved and the spins started along c. All the others leave it out.", "Without a U, the gap in r²SCAN+rVV10 of a compound with moments on an open d shell can be several times too narrow.", "With spin–orbit coupling a gap in r²SCAN+rVV10 is usually too narrow, so it needn't be nearer the real one than the gap without.", "The magnetic orders were compared without spin–orbit coupling, which is strong on Re, and can change which is lowest.", "The nearest spins form triangles, whose three spins can't all be opposed. So a non-collinear order, which this search leaves out, may be lower."], "caution": "Some of these results are doubtful; see the notes after them.", "structure": {"cell": {"a": 6.346, "c": 14.529}, "sites": [["Rb", "2b", 0, 0, 0], ["Li", "2c", "1/3", "2/3", 0.25], ["Re", "2d", "2/3", "1/3", 0.25], ["Cl", "12i", 0.0201, 0.373, 0.6559]], "relaxed_in": "r²SCAN+rVV10", "starting_structure": "a calculated one from the Alexandria database"}, "values": {"magnetic_order": "antiferromagnetic", "kind_of_order_is_decided_in_this_method": true, "net_moment_μB_per_formula_unit": 0.0, "site_moments_μB": {"Re": [1.83, -1.83], "Cl": [0.05, -0.05]}, "with_spin_orbit": {"sizes_of_spin_moments_μB": {"Re": 1.79}}, "without_it_on_the_same_k_points": {"sizes_of_spin_moments_μB": {"Re": 1.83}}, "list_of_orders": [{"order": "the ground state's order (spins opposed in 2/3 of the Re–Re pairs at 6.35 Å and 1/3 at 8.14 Å)", "energy_meV_per_magnetic_atom": -3.3}, {"order": "spins opposed in 2/3 of the Re–Re pairs at 6.35 Å and half at 8.14 Å", "energy_meV_per_magnetic_atom": -3.3}, {"order": "spins opposed in 2/3 of the Re–Re pairs at 6.35 Å and 2/3 at 8.14 Å", "energy_meV_per_magnetic_atom": -3.3}, {"order": "spins opposed in none of the Re–Re pairs at 6.35 Å and all at 8.14 Å", "energy_meV_per_magnetic_atom": -0.5}, {"order": "parallel spins", "energy_meV_per_magnetic_atom": 0}]}, "ground_state": {"method": "r²SCAN+rVV10", "program": "dft", "energy_above_hull_meV_per_atom": 36}, "notes_on_the_results": {"notes": ["By their coarse meshes of k-points, the list's energies can be several meV off.", "Spins are opposed in 2/3 of the Re–Re pairs at 6.35 Å and in 1/3 at 8.14 Å. The spins form (100) layers 1.8 to 3.7 Å apart, two up and two down. With its spins parallel, the net moment is 3.00 μB per formula unit, which counts the spin outside the spheres too.", "This is the lowest state found from seven collinear starts. The list's distances and energies, per Re, are from rougher runs with fewer k-points, on the structure relaxed from parallel spins. With the full k-points, and relaxed only where that promised a gain, this state lies 3.3 meV per Re below parallel spins. Relaxing this order promised next to no gain, so its structure is the one to which the parallel start relaxed. The list leaves out further states, from −0.2 up.", "The ground state's band edges weren't searched for again with spin–orbit coupling, so its gap with that may be too wide."]}}